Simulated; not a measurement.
{"material": "PtO₂ on HfNCl", "family": "stacked monolayers of unlike semiconductors", "design": {"first": "HfNCl", "second": "PtO2"}, "what": "The band offsets of one monolayer on another. The barrier for an electron is the second sheet's conduction edge less the first's, and for a hole the first's valence edge less the second's. Where a sheet's two faces are of different elements, the one named last faces the other sheet. A polar sheet's free structure may be given either way up. No sheet's stability was tested. Structures are Cartesian, in Å.", "method": "Each free sheet is relaxed in r²SCAN+rVV10 within its structure type, after a rough relaxation in PBEsol. Its band edges against the vacuum are HSE06's, with r²SCAN's shift by spin–orbit coupling. A slightly strained common cell, relaxed in r²SCAN+rVV10, adds the dipole that joining makes. It stands for a twisted or incommensurate stack, on which the spacing and binding depend. The sheets' mixing of states and screening of each other are left out, as are excitons, and an alloy is one ordered cell. All is in VASP, without spin polarisation.", "check_against_measurements": {"summary": "No barrier for electrons was scored against a measurement in this family. Five between dichalcogenides of Mo, W or Pt were missed by 0.07 eV on average (Baranowski 2017, Li 2021, Catanzaro 2023, Zhao 2024, Zhang 2025). The one that was found for another sheet, from MoS₂ into BN, is converted from two measurements for holes that disagree (Xing 2020, Huberich 2026), and the calculation is 1.3 eV under their mean. The barrier for holes failed its check, mostly through doubtful measurements that it missed by up to 2.8 eV, as from WSe₂ into SnS₂ (Zribi 2019). It was 0.4 to 0.5 eV too small into BN from three dichalcogenides (Ulstrup 2019, Sushko 2020, Magorrian 2022), and 0.4 too large from MoSe₂ into PbI₂ (Xiao 2020). From WS₂ into GaS it is 0.97 eV, against 0.58 for stoichiometric GaS and 0.92 for a sulphur-poor film (Lu 2021). The least change below is a guess from those misses. No binding energy was checked.", "properties": {"barrier for electrons": {"bar": "unchecked", "least_change_taken_as_resolved": "0.6 eV"}}, "failed": {"barrier for holes": "an error in a change of 1.12 eV, against a bar of 0.35 and 1.07 for predicting no change, mostly through three doubtful measurements among nine"}}, "first": {"name": "HfNCl", "formula": "HfNCl", "structure_type": "like β-ZrNCl", "edges_against_the_facing_vacuum_eV": {"r2SCAN": {"valence": -6.909, "conduction": -4.247}, "HSE06": {"valence": -7.413, "conduction": -4.01}, "HSE06_with_spin_orbit_shift": {"valence": -7.421, "conduction": -4.048}}, "edges_in_this_cell's_zone": ["0.06 Å⁻¹ from Γ", "K"], "gap_eV": 3.373, "least_direct_gap_eV": 3.602, "vacuum_rise_from_far_to_facing_side_eV": -0.0, "before_relaxing": {"symbols": ["Cl", "Hf", "N", "N", "Hf", "Cl"], "cell": [[3.62, 0.0, 0.0], [-1.81, 3.135012, 0.0], [0.0, 0.0, 20.081532]], "positions": [[1.81, 1.045004, 7.0], [0.0, 0.0, 8.740766], [-0.0, 2.090008, 9.190766], [0.0, 0.0, 10.890766], [-0.0, 2.090008, 11.340766], [1.81, 1.045004, 13.081532]]}, "relaxed": {"symbols": ["Cl", "Hf", "N", "N", "Hf", "Cl"], "cell": [[3.563949, 0.0, 0.0], [-1.781974, 3.08647, 0.0], [0.0, 0.0, 20.210818]], "positions": [[1.781974, 1.028823, 7.0], [0.0, -0.0, 8.801975], [0.0, 2.057647, 9.250031], [0.0, -0.0, 10.960787], [0.0, 2.057647, 11.408844], [1.781974, 1.028823, 13.210818]]}}, "second": {"name": "PtO2", "formula": "PtO2", "structure_type": "octahedra, like CdI₂", "edges_against_the_facing_vacuum_eV": {"r2SCAN": {"valence": -7.327, "conduction": -5.218}, "HSE06": {"valence": -8.311, "conduction": -4.88}, "HSE06_with_spin_orbit_shift": {"valence": -8.285, "conduction": -4.856}}, "edges_in_this_cell's_zone": ["0.32 Å⁻¹ from Γ", "0.78 Å⁻¹ from Γ"], "gap_eV": 3.429, "least_direct_gap_eV": 3.854, "vacuum_rise_from_far_to_facing_side_eV": -0.0, "before_relaxing": {"symbols": ["O", "Pt", "O"], "cell": [[2.8886, 0.0, 0.0], [-1.4443, 2.501601, 0.0], [0.0, 0.0, 16.279529]], "positions": [[-0.0, 1.667734, 7.0], [0.0, 0.0, 8.139765], [1.4443, 0.833867, 9.279529]]}, "relaxed": {"symbols": ["O", "Pt", "O"], "cell": [[3.117202, 0.0, 0.0], [-1.558601, 2.699576, 0.0], [0.0, 0.0, 15.896351]], "positions": [[-0.0, 1.799717, 7.0], [-0.0, 0.0, 7.948176], [1.558601, 0.899859, 8.896351]]}}, "alignment": "type II, with electrons in PtO₂ and holes in HfNCl, 2.63 eV apart", "barriers_from_first_into_second_eV": {"electron": -0.738, "hole": 0.795}, "stack": {"principal_strains": [[0.005, 0.005], [-0.0049, -0.0049]], "spacing_A": 2.942, "rigid_binding_meV_per_A2": 14.85, "rise_of_second_sheet_by_the_dipole_eV": 0.07, "before_relaxing": {"symbols": ["Cl", "Hf", "N", "N", "Hf", "Cl", "Cl", "Hf", "N", "N", "Hf", "Cl", "Cl", "Hf", "N", "N", "Hf", "Cl", "O", "Pt", "O", "O", "Pt", "O", "O", "Pt", "O", "O", "Pt", "O"], "cell": [[6.203748, 0.0, 0.0], [-3.101874, 5.372604, 0.0], [0.0, 0.0, 25.095169]], "positions": [[1.033958, 1.790869, 7.0], [-0.0, 3.581736, 8.801975], [2.067916, 3.581736, 9.250031], [-0.0, 3.581736, 10.960787], [2.067916, 3.581736, 11.408844], [1.033958, 1.790869, 13.210818], [-2.067917, 3.581737, 7.0], [0.0, 0.0, 8.801975], [2.067916, 0.0, 9.250031], [0.0, 0.0, 10.960787], [2.067916, 0.0, 11.408844], [-2.067917, 3.581737, 13.210818], [4.135832, 1e-06, 7.0], [3.101874, 1.790868, 8.801975], [-1.033958, 1.790868, 9.250031], [3.101874, 1.790868, 10.960787], [-1.033958, 1.790868, 11.408844], [4.135832, 1e-06, 13.210818], [0.31, 1.960868, 18.095169], [-1.240937, 2.856302, 17.146993], [4.962811, 1.065434, 16.198818], [3.411874, 1.960868, 18.095169], [1.860937, 2.856302, 17.146993], [1.860937, 1.065434, 16.198818], [-1.240938, 4.64717, 18.095169], [0.31, 0.17, 17.146993], [3.411874, 3.751736, 16.198818], [1.860936, 4.64717, 18.095169], [3.411874, 0.17, 17.146993], [0.31, 3.751736, 16.198818]]}, "relaxed": {"symbols": ["Cl", "Hf", "N", "N", "Hf", "Cl", "Cl", "Hf", "N", "N", "Hf", "Cl", "Cl", "Hf", "N", "N", "Hf", "Cl", "O", "Pt", "O", "O", "Pt", "O", "O", "Pt", "O", "O", "Pt", "O"], "cell": [[6.203748, 0.0, 0.0], [-3.101874, 5.372604, 0.0], [0.0, 0.0, 25.049717]], "positions": [[1.033763, 1.791007, 7.000003], [-0.000249, 3.581817, 8.798356], [2.06819, 3.58209, 9.24117], [0.00056, 3.582243, 10.950671], [2.06725, 3.581796, 11.394047], [1.029086, 1.793745, 13.192665], [4.135558, 3.581794, 7.000001], [-0.000333, 0.000176, 8.798641], [2.067061, 0.000123, 9.241177], [-0.000537, 0.000184, 10.952734], [2.067818, -0.000688, 11.394279], [4.141588, 3.580727, 13.185501], [4.135529, 0.000123, 7.0], [3.101621, 1.790881, 8.798905], [-1.03417, 1.790694, 9.241312], [3.101178, 1.790594, 10.953133], [-1.033902, 1.791983, 11.394755], [4.134467, -0.001268, 13.194704], [0.309045, 1.96102, 18.048251], [-1.240138, 2.856458, 17.089609], [4.964712, 1.06783, 16.130863], [3.411873, 1.960288, 18.049717], [1.860765, 2.855578, 17.090358], [1.864358, 1.062522, 16.133415], [-1.240197, 4.647459, 18.049283], [0.310722, 0.170247, 17.09061], [3.408155, 3.752212, 16.137861], [1.861314, 4.646528, 18.049036], [3.413387, 0.169534, 17.089054], [0.309633, 3.750956, 16.128351]]}}, "run_times": ["r²SCAN+rVV10 relaxation of a free sheet in VASP, on 9×9 k-points (6 atoms): 499 s on 16 vCPUs (AMD EPYC).", "r²SCAN and HSE06 bands of a free sheet in VASP, on 18×18 k-points, 2 runs (3 to 6 atoms): 1,170 to 1,221 s each on 16 vCPUs (AMD EPYC, Intel Xeon).", "r²SCAN bands of a free sheet with spin–orbit coupling in VASP, on 36×36 k-points, 2 runs (3 to 6 atoms): 380 to 589 s each on 16 vCPUs (AMD EPYC).", "r²SCAN+rVV10 relaxation of a free sheet in VASP, on 10×10 k-points (3 atoms): 198 s on 16 vCPUs (Intel Xeon).", "r²SCAN+rVV10 search for the stack's spacing in VASP, on 4×4 k-points (30 atoms): 446 s on 16 vCPUs (AMD EPYC).", "r²SCAN+rVV10 relaxation of the stack in VASP, on 4×4 k-points (30 atoms): 746 s on 16 vCPUs (AMD EPYC).", "r²SCAN+rVV10 energy and dipole of the stack in VASP, on 4×4 k-points (30 atoms): 457 s on 16 vCPUs (Intel Xeon).", "r²SCAN+rVV10 energy and dipole of the stack's lower sheet in VASP, on 4×4 k-points (18 atoms): 267 s on 16 vCPUs (AMD EPYC).", "r²SCAN+rVV10 energy and dipole of the stack's upper sheet in VASP, on 4×4 k-points (12 atoms): 133 s on 16 vCPUs (AMD EPYC)."]}